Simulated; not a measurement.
{"formula": "CsTl4Sb2", "space_group": "Cmmm", "property": "optical response and colour of a metal", "method": {"name": "r²SCAN+rVV10", "program": "dft", "known_error": "In our tests on 21 metals, its reflectance near 633 nm missed the measured one by 4 percentage points in the median, but by 19 to 28 in copper, TiN and AuAl₂, and in an earlier test by 38 in VN."}, "notes": ["The spectrum is that of independent particles, without local fields or spin–orbit coupling. The free electrons' damping isn't calculated, but taken as 0.1 eV. The transitions between bands are smeared by 0.1 eV, and their lifetimes, which would smooth peaks and dips, are left out.", "A reflectance is a flat surface's at normal incidence, and the colour is that of its mirror reflection in daylight. They and ε are means over polarisations. The film is free-standing and has that mean ε, and the sunlight is AM1.5G. The sphere is far smaller than the wavelength, and a value for a range is a mean over photon energy. The dip is the lowest clear local minimum from 390 to 750 nm, and its place is only rough.", "The lowest plasmon is taken as the first energy at which ε₁ rises through zero with an ε₂ under 2, or under 5 if that zero is sharp. The strongest peak of energy loss can lie far higher. Over 8 eV ε₁ often grazes zero, so the plasmon can be many eV wide, and another zero could have counted. Its energy hasn't been tested against measurement."], "structure": {"cell": {"a": 5.138, "b": 18.565, "c": 5.111}, "sites": [["Cs", "2a", 0, 0, 0], ["Tl", "4i", 0, 0.3172, 0], ["Tl", "4j", 0, 0.1828, 0.5], ["Sb", "4j", 0, 0.4222, 0.5]], "relaxed_in": "r²SCAN+rVV10", "starting_structure": "a calculated one from the Alexandria database"}, "values": {"unscreened_plasma_energy_of_free_electrons_eV": 2.9, "least_unscreened_plasma_energy_over_polarisations_eV": 2.54, "polarisation_of_plasmon_and_onset": "along c", "lowest_plasmon_eV": 10.07, "interband_onset_eV": null, "reflectance_percent": {"450 nm": 48, "550 nm": 53, "633 nm": 56, "650 nm": 56}, "permittivity_at_633_nm": {"ε1": -5.1, "ε2": 21}, "dip_in_reflectance": {"wavelength_nm": 470, "reflectance_percent": 47}, "interband_ε2": {"0.5 eV": 20, "0.75 eV": 25, "1 eV": 32, "1.25 eV": 27, "1.5 eV": 27, "2 eV": 20, "3 eV": 12, "5 eV": 4.3}, "plasmonic_quality_−ε1/ε2_at_633_nm": 0.24, "colour_CIELAB": {"L*": 78, "a*": 1, "b*": 4, "C*": 4}, "sunlight_absorbed_by_an_opaque_piece_percent": 45, "daylight_through_a_10_nm_film_percent": 27, "width_of_hyperbolic_range_eV": 0.0, "absorption_of_a_small_sphere_in_water_um2_per_um3": {"400 to 700 nm": 17, "700 to 1350 nm": 5.0}, "mean_interband_ε2_from_800_to_2500_nm": 26}, "ground_state": {"method": "r²SCAN+rVV10", "program": "dft", "energy_above_hull_meV_per_atom": 29, "magnetic_order": "none"}, "notes_on_the_results": {"notes": ["The free electrons' plasma energy is 2.90 eV (3.0 along a, 2.5 along b and 3.1 along c). The plasmon is given for light polarised along c, where the crystal conducts best. That polarisation's ε₁ first rises through zero at 0.59 eV, but with an ε₂ of 16 that is too damped to count as a plasmon. The lowest zero that is sharp, or has little loss, is the plasmon at 10.07 eV.", "Up to 8 eV, the mean ε₂ of the transitions between bands has a local peak of 33 at 1.0 eV. For light polarised along c, the ε₂ of the transitions between bands is already over 1 at 0.3 eV, the lowest energy that is looked at, so no onset is given. A clear window, in which it stays under 1 just above the plasmon, is looked for only where the plasmon lies under 5 eV.", "At 633 nm, by axis, ε is −1.7 + 11i along a, −14 + 37i along b and 0.67 + 16i along c. Depending on the polarisation, it reflects 47% along a, 70% along b and 50% along c, a contrast of 23 points.", "The absorption of a small sphere of it in water has no strong, clear peak between 0.5 and 5 eV, but rises to 111 μm² per μm³ by 5 eV. The sphere's plasmon needs ε₁ near −3.5 and a small ε₂.", "From 1.23 eV to 3.34 eV, ε₁ is negative for one polarisation and positive for another, and that is the widest of several such stretches. But to count as hyperbolic it has to be larger in size than ε₂ in both, and no such range is 0.05 eV wide. Within that stretch it comes nearest at 2.72 eV, where ε is 2.1 + 11i along a, −9.5 + 16i along b and 2.7 + 11i along c."]}, "run_times": {"this_property": ["r²SCAN+rVV10 single point with independent-particle optics (7 atoms, 280 k-points, 140-point k-mesh for the optics, 112 bands, k·p interpolation between the k-points): 90 s on 4 vCPUs (Intel Xeon)."]}}